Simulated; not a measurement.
{"formula": "Sr2CaWO6", "space_group": "I4/m", "property": "electric field gradients and quadrupole couplings", "method": {"name": "r²SCAN", "program": "dft", "known_error": "In our tests on 74 crystals, 83 quadrupole couplings of various elements lay typically 10% from the measured ones, and within 25% four times in five, though small ones can be far off."}, "notes": ["The gradients are for atoms at rest. Vzz is the tensor's principal value of largest size. A coupling is the size of eQVzz/h, for the isotope's tabulated quadrupole moment Q (Stone, IAEA, INDC(NDS)-0833, 2021). A site's number counts its element's sites in the structure's order.", "Spin–orbit coupling is left out, which can move the gradients at and beside W. In our tests it moved some heavy elements' by next to nothing, and Bi's in Bi₂Se₃ by over half.", "We haven't compared a gradient at W with measurement, so the known error doesn't cover it.", "The remaining notes are on the crystal's structure and ground state.", "A real form can lie above another if it is made at high pressure or temperature. DFT can also misrank two forms, as r²SCAN puts rutile above anatase, and hcp Co above bcc.", "In a wide-gap oxide of Ti, V, Nb, Ta, Mo or W, the gap in r²SCAN is typically 0 to 15% below the measured edge of absorption, by our tests."], "structure": {"cell": {"a": 5.754, "c": 8.355}, "sites": [["Sr", "4d", 0, 0.5, 0.25], ["Ca", "2a", 0, 0, 0], ["W", "2b", 0, 0, 0.5], ["O", "4e", 0, 0, 0.2694], ["O", "8h", 0.2091, 0.3366, 0]], "relaxed_in": "r²SCAN", "starting_structure": "a calculated one from the Materials Project"}, "values": {"sites": {"Sr": {"Vzz_1e21_V_per_m2": -8.51, "asymmetry": 0.0, "isotope": "87Sr", "quadrupole_coupling_size_MHz": 62.7, "highest_NQR_line_MHz": 10.5}, "Ca": {"Vzz_1e21_V_per_m2": -0.54, "asymmetry": 0.0, "isotope": "43Ca", "quadrupole_coupling_size_MHz": 0.53, "highest_NQR_line_MHz": 0.114}, "W": {"Vzz_1e21_V_per_m2": 3.49, "asymmetry": 0.0}, "O1": {"Vzz_1e21_V_per_m2": -0.75, "asymmetry": 0.0, "Vzz_axis": "along c (towards a neighbouring W)", "isotope": "17O", "quadrupole_coupling_size_MHz": 0.462, "highest_NQR_line_MHz": 0.139}, "O2": {"Vzz_1e21_V_per_m2": -1.0, "asymmetry": 0.55, "Vzz_axis": "at right angles to c", "isotope": "17O", "quadrupole_coupling_size_MHz": 0.617, "highest_NQR_line_MHz": 0.176}}}, "ground_state": {"method": "r²SCAN", "program": "dft", "energy_above_hull_meV_per_atom": 17, "magnetic_order": "none"}, "notes_on_the_results": {"notes": ["By Löwdin's projections, O1's p orbital along the axis of Vzz holds 1.65 electrons, and the two across it 1.66 each on average; O2's p orbital along the axis of Vzz holds 1.67 electrons, and the two across it 1.65 each on average. These counts move charge from anions to cations, so they compare only between sites with like neighbours, and to about 0.03 electron. In our tests an imbalance of under 0.2 electron followed the gradient poorly.", "The remaining notes are on the crystal's structure and ground state.", "The crystal lies 17 meV per atom above another structure of this formula, a measured one (COD 2104688) in space group P2_1/c."]}, "run_times": {"this_property": ["r²SCAN single point with electric field gradients (10 atoms, 300 k-points): 9 s on 4 vCPUs (AMD EPYC).", "r²SCAN single point (10 atoms, 300 k-points): 8 s on 4 vCPUs (AMD EPYC).", "Together these used 68 vCPU-seconds."]}}